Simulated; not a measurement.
{"formula": "Ca5MgTe6", "space_group": "C2/m", "property": "point defect", "of": {"defect": "Mg on Ca's site", "site": ["Ca", "4h", 0, 0.166, 0.5]}, "method": {"name": "HSE06 supercell at one k-point, with the atoms held where r²SCAN+rVV10 left them after a search in PBEsol, and corrected for its size", "program": "VASP 6.6.1, with our DFT code for the band gap and the permittivities, and pydefect 0.10.1 for the correction"}, "notes": ["Charges from +2 to −2 were calculated, in a supercell of 48 atoms whose images lie 11.8 Å apart. There, at one mean-value k-point, away from Γ, VASP relaxed 16 defect structures with PBEsol, and then, with r²SCAN+rVV10, the best at each charge that the defect held. A relaxation stops, often at its first step in the second functional, once it is predicted to gain under 4 meV more in the first or 8 meV in the second, and that gain is counted. One that runs out of steps may have up to 50 meV left. The size correction (after Kumagai and Oba) uses a static permittivity of 13.2 to 13.5 by axis. Of three sites it is on the one that is lowest at a charge of 0, by 0.04 and 0.04 eV in PBEsol. Its other charges were started only there, and on another site its levels may differ.", "An electron that might trap itself beside it wasn't sought. Only the nearest neighbours are listed, so longer bonds may be left out.", "The remaining notes are on the crystal's structure and ground state.", "The gap in r²SCAN+rVV10 is typically 20 to 30% too narrow, by our tests.", "With spin–orbit coupling a gap in r²SCAN+rVV10 is usually too narrow, so it needn't be nearer the real one than the gap without."], "structure": {"cell": {"a": 7.693, "b": 13.328, "c": 7.691, "beta": 109.49}, "sites": [["Ca", "2a", 0, 0, 0], ["Ca", "4g", 0, 0.3307, 0], ["Ca", "4h", 0, 0.166, 0.5], ["Mg", "2d", 0, 0.5, 0.5], ["Te", "4i", 0.2592, 0, 0.7438], ["Te", "8j", 0.2425, 0.3384, 0.7435]], "relaxed_in": "r²SCAN+rVV10", "starting_structure": "a calculated one from the Alexandria database"}, "values": {"host_band_gap_eV": 2.37, "stable_charges": [0], "transition_levels": []}, "ground_state": {"method": "r²SCAN+rVV10", "program": "our DFT code", "energy_above_hull_meV_per_atom": 21, "magnetic_order": "none"}, "repeats": [{"of": "the study of a defect in HSE06", "report": ["Our DFT code repeated one HSE06 run for each charge that counts, on the structure that was picked from VASP's runs, with its own PAW files. Counting from the valence-band top, it has no level in the gap. VASP's values are in brackets. The gap, the step from the supercell's k-point to the true valence-band top and the permittivity weren't repeated. Our DFT code's orbitals weren't examined, so VASP's runs decide which states count.", "VASP finds no donor level, and the states that our DFT code repeated give none. VASP finds no acceptor level, and the states that our DFT code repeated give none."], "run_times": {"this_calculation": ["Our DFT code, HSE06 single point, 2 runs (48 atoms, 1 k-point): 77 s to 2.2 min each on 16 vCPUs (Intel Xeon).", "Our DFT code, r²SCAN+rVV10 single point with band energies (12 atoms, 4×4×4 k-mesh, bands at 26 k-points): 16 s on 16 vCPUs (Intel Xeon).", "Together these used 61 vCPU-minutes."]}}], "notes_on_the_results": {"notes": ["VASP then ran HSE06 on one of the defect's structures and on the perfect cell, with the atoms held. Those are the states that were stable in r²SCAN or might become so, and the hybrid hasn't tested any other charge. The valence-band top is the perfect cell's highest level, moved by r²SCAN's step from its k-point to the true top, and the gap of 2.4 eV is HSE06's by our DFT code. These values leave out spin–orbit coupling, which narrows the ground state's gap by 0.27 eV.", "The defect is neutral at every Fermi level, with no level found in the gap. No positive state was found to be stable in the gap. No negative state was found to be stable in the gap.", "Counting from the valence-band top, the study from r²SCAN+rVV10's energies, in the same gap, has no level in the gap.", "At a charge of 0, it has 6 Te at 3.02 to 3.07 Å, where Ca had 6 Te at 3.15 Å."], "on_the_method": {"known_error": "This sort of defect wasn't checked systematically, but donors' levels deeper than 0.1 eV were 0.3 eV from measured ones on average, and anion vacancies' 0.5 eV."}}, "run_times": {"this_property": ["Our DFT code, r²SCAN single point, 2 runs (12 atoms): 12 s (3×3×3 k-mesh) and 20 s (5×5×5 k-mesh) on 4 vCPUs (AMD EPYC).", "Our DFT code, r²SCAN single point with band energies (12 atoms, 3×3×3 k-mesh, bands at 73 k-points): 13 s on 16 vCPUs (AMD EPYC).", "Our DFT code, r²SCAN single point with band energies, 2 runs (12 atoms, 3×3×3 k-mesh): 17 s (bands at 23 k-points) and 18 s (bands at 32 k-points) on 4 vCPUs (AMD EPYC).", "Our DFT code, HSE06 single point with band energies, 2 runs (12 atoms, 3×3×3 k-mesh): 82 s (bands at 1 k-point) and 2.7 min (bands at 3 k-points) on 16 vCPUs (AMD EPYC).", "Our DFT code, r²SCAN single point with band energies (12 atoms, 4×4×4 k-mesh, bands at 4 k-points): 11 s on 4 vCPUs (AMD EPYC).", "Our DFT code, r²SCAN DFPT Γ-point phonons, permittivity and Born charges with their ground state (12 atoms, 36 k-points, further k-points of its own for the field's response): 73 s on 16 vCPUs (AMD EPYC).", "pydefect, finite-size charge corrections, 14 runs: 2 to 3 s each on 4 vCPUs (AMD EPYC), summing to 32 s.", "Its runs, timed or not, include those on the perfect crystal, and the semilocal search for the defect's structures."]}}